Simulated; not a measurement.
{"material": "amorphous SiO₂/largely crystalline HfO₂ with an oxide layer of 50% Ca and 50% V", "family": "dipole layers between amorphous silica and largely crystalline hafnia", "design": {"dopant": "V", "codopant": "Ca", "share": 50}, "added_cations_1e14_per_cm2": {"Ca": 3.63, "V": 3.63}, "method": "Learned potentials made this structure. NEP89 quenched the two films, and PET-MAD relaxed them, and then, with every mass set to 25 u, melted the middle of the stack at 5000 K, held it at 3200 K for 4.5 ps, cooled it to 1400 K in 9 ps and then to 100 K, and relaxed it. r²SCAN at 500 eV (PAW, Γ point, dipole correction) then relaxed it for up to 12 steps, towards 0.12 eV/Å. Atoms tagged 0 stayed where the potentials put them, and those tagged 2 moved as one body. The undoped stacks' and crystalline oxides' values were calculated beforehand in the DFT code, with the same PAW files. A threshold shift is the vacuum step of a blank, which is the same stack with a layer of HfO₂, less this stack's.", "check_against_measurements": "This method missed its check: for six elements, differences between mean shifts were 0.32 V off, where 0.25 was allowed and predicting no change gives 0.44. That supports a large change's direction, and not its size. The other quantities are unchecked. No measured shift was compared for Ca. No measured shift was compared for V.", "limits": "There is no silicon channel, gate metal or fixed charge, and the layer was put at the interface by hand. The potentials have no explicit long-range electrostatics. PET-MAD's energies favour large dipoles more than r²SCAN's do, so it probably exaggerates differences between layers. The slab's free faces can set its gap. The melt's height is fixed by an assumed volume for each oxide, which the added thickness mostly repeats.", "note": "This is one small glass. Its step scatters from glass to glass by 0.6 to 1.2 V, depending on the layer, so only the mean of many is a prediction. A state's shares are as the DFT code divides it among the atoms, and another division would give other shares.", "zero_of_the_shifts": "The blank only adds HfO₂ to HfO₂, which should shift nothing, yet its vacuum step lies 0.26 ± 0.05 V from that of the stack with no layer, for an unknown cause. So the zero of these shifts is unsure by about that much, and those from the blank were mostly more negative than the measured ones.", "threshold_shift_of_all_cells_V": {"mean": -0.454, "standard_error": 0.074, "cells": 126, "mean_from_the_stack_with_no_layer": -0.197}, "r2SCAN": {"vacuum_step_hafnia_less_silica_eV": -1.903, "slab_gap_eV": 1.739, "highest_filled_state_shares": {"Si": 0.03, "O": 0.95, "Hf": 0.0, "Ca": 0.02, "V": 0.0}, "lowest_empty_state_shares": {"Si": 0.02, "O": 0.24, "Hf": 0.01, "Ca": 0.0, "V": 0.73}, "threshold_shift_V": 0.124, "largest_force_left_eV_per_angstrom": 0.311, "dopants": {"Ca": {"effective_coordination_number": 4.86, "oxygen_bond_angstrom": 2.373, "share_of_its_oxygens_on_Si": 0.56, "share_of_its_oxygens_on_Hf": 0.5}, "V": {"effective_coordination_number": 3.78, "oxygen_bond_angstrom": 1.725, "share_of_its_oxygens_on_Si": 0.25, "share_of_its_oxygens_on_Hf": 0.56}}, "Si_O_Si_bridges": 43, "oxygens_on_one_Si": 11, "O_O_bonds": 0}, "structure_from_the_learned_potentials": {"cell_angstrom": [10.5, 10.5, 29.0], "elements": "Si O O Si O O O O O O O O O O Si O O O O Si O Si O Si O O O Si O O Si O Si Si O O O O O Si O O Si Si Si Si Si O O O O O O Si Si O O O Si Si Si Si O O O O O O Si Si O O O O O Hf O O Hf Hf O O O Hf Hf O Hf O Hf O O Hf O O O O O O O O O O Hf Hf O Hf O Hf Hf Hf O O Hf O O O O O O O O Hf O O O O O O Hf O O Hf O Hf Hf O Hf O Hf Hf Hf O O O O Ca O V V Ca Ca O O O V O O Ca V O O O O O O O", "tags": "0110000011001011011111110101001001100110111010111110011011000011000001101222211212122212221112222212212111211111211122111211212112221111222121221111111111111111111111", "positions_angstrom": [[5.218, 5.362, 7.909], [1.42, 6.453, 11.546], [8.005, 3.853, 9.273], [4.324, 3.213, 6.02], [1.137, 1.319, 5.835], [6.629, 0.207, 6.038], [0.399, 10.289, 7.99], [4.559, 6.758, 7.35], [1.466, 5.048, 9.195], [0.899, 0.982, 11.871], [2.836, 3.386, 5.378], [2.194, 7.564, 6.566], [0.952, 7.758, 9.523], [7.838, 1.337, 8.155], [1.226, 3.425, 9.096], [1.924, 2.829, 10.427], [4.456, 1.588, 6.148], [8.704, 9.025, 9.024], [7.681, 6.55, 9.129], [7.957, 0.832, 13.365], [5.171, 5.316, 9.525], [4.763, 9.511, 9.272], [4.322, 9.761, 10.79], [6.579, 3.378, 13.05], [0.028, 6.51, 5.417], [9.09, 0.01, 12.574], [10.154, 7.907, 7.571], [0.792, 6.241, 10.056], [5.563, 3.87, 5.144], [4.366, 4.037, 7.442], [1.029, 4.018, 14.254], [4.326, 9.26, 6.197], [7.028, 4.199, 5.845], [8.697, 5.315, 8.887], [9.735, 5.704, 10.177], [3.38, 8.829, 8.562], [7.637, 2.713, 6.054], [6.056, 8.524, 9.275], [5.5, 2.717, 14.107], [1.472, 2.885, 6.114], [3.605, 5.114, 11.691], [7.738, 8.205, 11.307], [7.577, 8.117, 9.708], [0.607, 7.782, 6.247], [2.611, 6.022, 12.581], [0.201, 0.11, 6.368], [9.97, 0.427, 11.27], [5.906, 6.468, 11.85], [8.278, 1.272, 14.897], [7.582, 2.201, 12.569], [3.419, 7.335, 13.141], [1.792, 2.91, 7.706], [9.182, 0.542, 6.057], [5.155, 5.253, 11.16], [8.707, 2.345, 9.165], [9.522, 5.233, 7.467], [8.989, 1.441, 10.473], [5.913, 3.9, 11.679], [10.381, 8.952, 8.803], [7.81, 1.194, 6.553], [5.103, 0.162, 6.59], [3.623, 8.076, 7.136], [10.211, 2.89, 8.88], [0.091, 9.752, 10.372], [5.194, 0.178, 8.198], [0.514, 9.245, 5.533], [6.644, 5.122, 7.14], [0.252, 3.848, 5.641], [9.777, 5.136, 5.88], [1.718, 2.381, 11.982], [0.707, 3.413, 12.753], [8.309, 4.967, 5.158], [6.767, 9.868, 16.538], [5.395, 8.418, 22.032], [5.396, 5.698, 21.847], [1.898, 6.953, 23.429], [1.897, 5.699, 21.847], [4.092, 0.72, 14.913], [7.122, 3.36, 18.396], [5.393, 1.698, 23.421], [4.128, 2.738, 16.354], [3.643, 0.404, 23.785], [3.517, 9.641, 20.258], [7.144, 9.535, 22.318], [0.145, 4.29, 22.335], [1.892, 3.173, 22.039], [6.291, 7.922, 16.882], [7.142, 2.845, 23.855], [8.892, 1.698, 23.423], [8.895, 3.176, 22.042], [7.555, 6.453, 16.214], [3.855, 3.151, 18.246], [5.784, 1.842, 18.571], [7.144, 8.099, 23.851], [1.888, 0.449, 21.834], [8.899, 5.704, 21.853], [8.892, 0.451, 21.834], [1.897, 8.42, 22.031], [3.681, 6.888, 19.418], [0.143, 2.844, 23.856], [5.393, 0.447, 21.833], [1.352, 7.004, 18.508], [3.645, 4.288, 22.328], [1.852, 0.289, 19.793], [5.375, 4.521, 18.187], [5.408, 5.859, 19.696], [3.646, 8.101, 23.85], [2.008, 5.568, 19.678], [6.411, 1.006, 15.552], [8.284, 4.692, 15.701], [8.944, 4.461, 17.818], [1.943, 4.0, 18.256], [5.396, 6.951, 23.43], [2.366, 7.843, 15.733], [4.729, 9.281, 18.057], [0.42, 1.7, 19.755], [7.142, 0.403, 23.79], [3.648, 5.656, 23.802], [1.302, 8.874, 13.218], [6.56, 0.032, 13.683], [0.156, 4.634, 20.089], [3.646, 9.536, 22.314], [7.121, 4.586, 20.129], [8.613, 2.166, 19.034], [7.146, 5.656, 23.808], [5.53, 7.945, 14.783], [8.896, 8.422, 22.04], [0.113, 9.666, 20.24], [10.488, 3.236, 18.534], [5.395, 3.172, 22.036], [0.153, 5.657, 23.811], [1.892, 1.698, 23.422], [7.141, 10.033, 20.06], [5.195, 0.089, 19.467], [2.975, 8.068, 17.832], [7.159, 3.107, 16.387], [0.147, 9.538, 22.316], [0.14, 0.403, 23.791], [8.898, 6.954, 23.436], [8.994, 0.347, 19.746], [7.145, 4.29, 22.333], [3.401, 1.466, 19.229], [3.643, 2.845, 23.851], [0.15, 8.1, 23.849], [1.878, 5.378, 13.875], [8.81, 6.141, 19.543], [4.427, 7.038, 16.841], [0.294, 0.094, 16.991], [0.883, 8.352, 14.697], [5.689, 8.688, 12.404], [2.145, 9.12, 11.147], [3.712, 4.4, 20.17], [4.454, 5.482, 14.76], [7.474, 4.544, 13.795], [3.73, 2.292, 14.616], [9.43, 10.113, 17.858], [1.724, 9.905, 17.868], [8.136, 6.261, 12.22], [4.092, 7.021, 14.92], [3.086, 2.208, 12.832], [10.179, 4.351, 15.083], [0.353, 1.777, 17.029], [2.037, 2.982, 14.999], [10.156, 7.303, 14.542], [0.276, 9.911, 15.452], [6.682, 7.126, 18.811]]}, "structure_after_r2SCAN": {"cell_angstrom": [10.5, 10.5, 29.0], "elements": "Si O O Si O O O O O O O O O O Si O O O O Si O Si O Si O O O Si O O Si O Si Si O O O O O Si O O Si Si Si Si Si O O O O O O Si Si O O O Si Si Si Si O O O O O O Si Si O O O O O Hf O O Hf Hf O O O Hf Hf O Hf O Hf O O Hf O O O O O O O O O O Hf Hf O Hf O Hf Hf Hf O O Hf O O O O O O O O Hf O O O O O O Hf O O Hf O Hf Hf O Hf O Hf Hf Hf O O O O Ca O V V Ca Ca O O O V O O Ca V O O O O O O O", "tags": "0110000011001011011111110101001001100110111010111110011011000011000001101222211212122212221112222212212111211111211122111211212112221111222121221111111111111111111111", "positions_angstrom": [[5.218, 5.362, 7.909], [1.291, 6.079, 11.444], [7.938, 3.866, 9.247], [4.324, 3.213, 6.02], [1.137, 1.319, 5.835], [6.629, 0.207, 6.038], [0.399, 10.289, 7.99], [4.559, 6.758, 7.35], [1.357, 5.106, 8.957], [0.899, 0.949, 11.858], [2.836, 3.386, 5.378], [2.194, 7.564, 6.566], [0.916, 7.743, 9.583], [7.838, 1.337, 8.155], [1.074, 3.496, 8.976], [1.547, 3.019, 10.445], [4.456, 1.588, 6.148], [8.696, 9.058, 8.991], [7.63, 6.602, 9.048], [7.991, 0.832, 13.322], [5.161, 5.364, 9.506], [4.716, 9.55, 9.282], [4.22, 9.821, 10.782], [6.657, 3.395, 12.881], [0.028, 6.51, 5.417], [9.086, -0.007, 12.503], [10.154, 7.907, 7.571], [0.703, 6.19, 9.952], [5.563, 3.87, 5.144], [4.366, 4.037, 7.442], [1.064, 3.917, 14.393], [4.326, 9.26, 6.197], [7.028, 4.199, 5.845], [8.602, 5.328, 8.82], [9.647, 5.683, 10.1], [3.38, 8.829, 8.562], [7.637, 2.713, 6.054], [6.028, 8.587, 9.393], [5.486, 2.66, 13.792], [1.472, 2.885, 6.114], [3.634, 5.061, 11.646], [7.802, 8.218, 11.266], [7.576, 8.147, 9.676], [0.607, 7.782, 6.247], [2.517, 5.877, 12.461], [0.201, 0.11, 6.368], [9.96, 0.43, 11.214], [5.896, 6.507, 11.817], [8.294, 1.192, 14.871], [7.706, 2.223, 12.52], [3.151, 7.33, 12.911], [1.792, 2.91, 7.706], [9.182, 0.542, 6.057], [5.177, 5.277, 11.127], [8.667, 2.379, 9.115], [9.522, 5.233, 7.467], [9.069, 1.521, 10.429], [5.989, 3.914, 11.52], [10.381, 8.952, 8.803], [7.81, 1.194, 6.553], [5.103, 0.162, 6.59], [3.623, 8.076, 7.136], [10.108, 2.918, 8.648], [0.096, 9.753, 10.35], [5.194, 0.178, 8.198], [0.514, 9.245, 5.533], [6.644, 5.122, 7.14], [0.252, 3.848, 5.641], [9.777, 5.136, 5.88], [1.501, 2.451, 11.945], [0.53, 3.268, 12.974], [8.309, 4.967, 5.158], [6.45, 10.044, 16.478], [5.052, 8.376, 21.489], [5.053, 5.657, 21.305], [1.555, 6.911, 22.886], [1.554, 5.658, 21.305], [3.804, 0.574, 14.226], [6.846, 3.437, 17.924], [5.05, 1.656, 22.878], [4.459, 2.208, 16.005], [3.3, 0.363, 23.243], [3.174, 9.634, 19.727], [6.801, 9.494, 21.775], [-0.198, 4.248, 21.792], [1.549, 3.131, 21.496], [5.948, 8.067, 16.606], [6.798, 2.803, 23.312], [8.549, 1.656, 22.881], [8.552, 3.134, 21.5], [7.312, 6.644, 16.006], [3.624, 3.047, 17.634], [5.532, 1.948, 18.346], [6.801, 8.057, 23.308], [1.545, 0.407, 21.291], [8.556, 5.662, 21.311], [8.548, 0.409, 21.292], [1.554, 8.378, 21.488], [3.293, 6.827, 18.982], [-0.201, 2.802, 23.314], [5.05, 0.405, 21.291], [0.951, 6.9, 18.056], [3.302, 4.246, 21.785], [1.51, 0.298, 19.245], [5.039, 4.522, 17.63], [5.034, 5.815, 19.19], [3.303, 8.059, 23.307], [1.67, 5.424, 19.154], [6.327, 1.153, 15.389], [8.309, 5.027, 15.442], [8.68, 4.622, 17.48], [1.703, 3.91, 17.693], [5.052, 6.91, 22.887], [1.909, 7.645, 15.386], [4.332, 9.217, 17.579], [0.113, 1.71, 19.112], [6.798, 0.361, 23.248], [3.305, 5.614, 23.26], [0.662, 8.189, 12.92], [6.548, 0.091, 13.557], [-0.137, 4.494, 19.54], [3.303, 9.494, 21.771], [6.785, 4.617, 19.627], [8.345, 2.143, 18.311], [6.803, 5.614, 23.265], [5.27, 8.096, 14.538], [8.553, 8.38, 21.497], [-0.228, 9.683, 19.713], [10.217, 3.227, 17.791], [5.052, 3.13, 21.493], [-0.19, 5.615, 23.268], [1.548, 1.656, 22.879], [6.827, 10.034, 19.546], [4.883, 0.087, 18.952], [2.577, 7.987, 17.436], [7.092, 3.318, 15.95], [-0.196, 9.496, 21.773], [-0.203, 0.361, 23.248], [8.555, 6.913, 22.893], [8.673, 0.39, 19.204], [6.801, 4.248, 21.79], [3.098, 1.392, 18.61], [3.3, 2.804, 23.308], [-0.193, 8.059, 23.307], [1.821, 5.294, 13.833], [8.513, 6.218, 19.087], [4.09, 6.981, 16.453], [-0.096, -0.116, 16.463], [0.371, 7.808, 14.463], [5.754, 8.762, 12.236], [2.1, 9.078, 11.254], [3.404, 4.313, 19.644], [4.52, 5.534, 14.339], [7.526, 4.595, 13.583], [3.741, 2.175, 14.2], [9.077, 9.98, 17.4], [1.339, 9.782, 17.38], [8.244, 6.296, 12.146], [3.953, 6.992, 14.61], [2.982, 2.445, 12.587], [10.341, 4.152, 15.444], [0.091, 1.547, 16.427], [2.252, 2.982, 15.024], [9.601, 6.631, 14.46], [-0.203, 9.415, 15.036], [6.281, 7.188, 18.466]]}, "run_times": ["melt and quench of 2 cells with the learned potential PET-MAD, 64 runs (166 atoms): 2,355 to 5,177 s each on 4 vCPUs (AMD EPYC, Intel Xeon).", "r²SCAN relaxation, 128 runs (166 atoms): 123 to 894 s each on 16 vCPUs (AMD EPYC, Intel Xeon).", "HSE06 single point, 4 runs (166 atoms): 862 to 1,132 s each on 16 vCPUs (Intel Xeon)."]}